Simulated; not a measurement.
{"step": "the O vacancy + H₂ → 2 H on its cations", "site": "a vacancy of O", "place": "6.1 Å into the amorphous HfO₂ from interface 1, monolayer MoS₂ under amorphous HfO₂", "stack": "amorphous HfO₂ on monolayer MoS₂", "series": ["the reactions of one O vacancy (at O159, a vacancy of O) in a stack of amorphous HfO₂ on monolayer MoS₂, by the reagent", "the step the O vacancy + H₂ → 2 H on its cations, at the O vacancy of amorphous HfO₂ in a stack of amorphous HfO₂ on monolayer MoS₂, by its depth at interface 1, monolayer MoS₂ under amorphous HfO₂", "the O vacancy + H₂ → 2 H on its cations, at the vacancy that O159 leaves in a stack of amorphous HfO₂ on monolayer MoS₂, and in stacks of the same bonding, by the sheet's metal"], "model": "The clean cell has 198 atoms and is 12.7 × 11.0 Å in the plane. It repeats 6 Å of monolayer MoS₂ and 13 Å of amorphous HfO₂, with no vacuum. The periodic stack alternates unstrained monolayer MoS₂ with amorphous HfO₂, whose outermost O atoms are 11 Å apart, across van der Waals gaps. One S atom has a weak bond of 2.9 Å to an exposed Hf. The oxide's faces have 2.9 hydroxyl groups per nm². The oxide was melted and quenched alone, between flat walls, on the learned potential NEP89, and then annealed on the learned potential PET-MAD, while a restraint kept the film from polarising along the normal. This one was chosen from 8 that r²SCAN+rVV10 relaxed, by their energies, gaps, built-in fields and odd coordinations. r²SCAN+rVV10 aged it by keeping whichever of 252 local disturbances lowered it without ordering the glass further, and relaxed its atoms and its period. It is one model of many possible local structures.", "method": "Plane-wave PAW DFT in our DFT code, with waves that fade out about a cutoff of 510 eV and end at 561, the one k-point (¼, ¼, ¼) and 0.01 eV of Gaussian smearing. A model of springs sketched routes for this step, with its possible partners and the sides from which they meet. A learned potential followed those, and proposed 2 routes. The meta-GGA r²SCAN took a single point at each one's top, and relaxed the ends of each, with all atoms free in a fixed lattice. It ran a climbing-image nudged elastic band of five inner images on 1 of them. The values in the screened hybrid HSE06, the double range-separated hybrid HISS and the GGA RPBE are single points on r²SCAN's structures. In this stack r²SCAN has rVV10 and HSE06 has D3(BJ), and the others have no dispersion. The periodic images of each stage's fitted dipole are removed by this study's own model of layered dielectrics. In the model that corrects for periodic images, the sheet has its bulk crystal's permittivities over one layer's spacing, and a further 0.6 Å of vacuum, with smoothed edges, parts it from the insulator on each side. That width was fitted to the far atoms' potentials in 58 charged states of such stacks with glasses, and in five with h-BN. Every functional's start, top and end were solved with a search for lower electronic states. This is one step at one site of one model, and another mechanism can be lower. The energies have no vibrations, tunnelling or temperature.", "known_errors": "Against 10 measured activation energies of H₂'s reaction with dangling bonds and of the H's loss, with zero-point terms, HSE06 was 0.35 eV off on average (16% of their size). That missed our marks, but beat predicting no change between like cases. The others' mean misses were: HISS 0.36 eV (17%), r²SCAN 0.39 eV (18%). At the Si and Ge of a channel, its barriers counted from H₂ in the gas were on average 0.33 eV too low (21%), and its energies to free an H atom 0.48 eV too high (18%). Some of the measured barriers count from H₂ dissolved in the oxide, which could move that first error by 0.1 eV (6%) either way. Those are all in Si, SiGe, SiC or SiO₂, and no other material's, passivant's or step's energy was checked. In 162 cases drawn at random, a wider search from another seed found a top over 0.1 eV lower in r²SCAN for 11, by up to 1.05 eV (65% of its barrier). In 124 cases, VASP's r²SCAN barrier on the same structures differed by 0.01 eV on average (0.9%).", "notes": ["In r²SCAN an atom over 5 Å away moves by over 0.4 Å between the ends, so the energies may include a change in the stack itself.", "The hybrids' values are single points on r²SCAN's path.", "In HSE06, r²SCAN and RPBE the start has two electrons in the stack's own bands, or on atoms further from the site. Its energy then may depend on this thin cell, so no barrier or reaction energy uses it.", "In HSE06, HISS, r²SCAN and RPBE the top has an electron in the stack's own bands, or on atoms further from the site. Its energy then may depend on this thin cell, so no barrier or reaction energy uses it.", "In HISS the start has an electron in the stack's own bands, or on atoms further from the site. Its energy then may depend on this thin cell, so no barrier or reaction energy uses it."], "conventions": "The reaction energy is the end's less the start's. Each is this route's own local minimum, with the reactants or the products side by side, and their lowest form can lie well under it. Atoms keep their numbers in the clean stack, but for added ones and the site's own H, which follow those, and z runs across the layers. Each near atom is given in one periodic image, so a bond may cross the cell's edge. An IAO charge is an atom's charge in our DFT code's intrinsic atomic orbitals.", "bonds_in_r²SCAN": {"broken": ["H199–H200"], "formed": ["Hf71–H200", "Hf88–H200"]}, "paths": {"r²SCAN": {"note": "These energies are of the electronic state that the band followed. With the atoms unmoved, the search for lower states lowered the top by 0.25 eV. Only the start, top and end were searched.", "distance_along_it_angstrom": [0.0, 0.92, 1.77, 2.87, 3.93, 4.66, 5.22], "uncorrected_energy_eV": [0.0], "lengths_angstrom": {"Hf52–H199": [2.23, 2.23, 2.26, 2.32, 2.01, 1.81, 1.82], "Hf71–H200": [3.69, 3.22, 3.32, 2.81, 2.42, 2.04, 1.99], "Hf88–H199": [3.7, 3.78, 3.24, 3.2, 2.97, 3.13, 3.15], "Hf88–H200": [3.24, 3.39, 3.7, 3.09, 2.35, 2.0, 1.96], "H199–H200": [0.76, 0.75, 0.76, 0.75, 0.95, 1.84, 2.13]}}}, "hydrogen's_vibrations_in_r²SCAN": {"moving_atoms_with_all_others_held": ["H199", "H200"], "harmonic_modes_per_cm": {"start": [371, 506, 572, 850, 970, 4109], "top": ["413i", 588, 900, 1074, 1189, 1518], "end": [525, 782, 854, 952, 1621, 1786]}, "zero_point_energy_to_add_eV": {"barrier": {"H": -0.131, "D": -0.093}, "reverse_barrier": {"H": -0.078, "D": -0.055}, "reaction_energy": {"H": -0.053, "D": -0.038}}}, "electrons_in_HSE06": {"gap of monolayer MoS₂, eV": 2.12, "start": {"iao_charges": {"H199": 0.03, "H200": 0.05, "Hf88": 1.54, "Hf52": 1.49, "Hf71": 1.57}, "hirshfeld_spins": {"Mo48": 0.57, "Mo1": -0.29, "Mo42": 0.23, "Mo29": -0.21}}, "top": {"iao_charges": {"H199": -0.04, "H200": -0.09, "Hf88": 1.45, "Hf52": 1.47, "Hf71": 1.51}, "hirshfeld_spins": {"Hf88": 0.2, "H199": 0.17, "Mo29": 0.16, "Hf71": 0.15}}, "end": {"iao_charges": {"H199": -0.31, "H200": -0.3, "Hf88": 1.49, "Hf52": 1.41, "Hf71": 1.54}, "localised orbitals over the valence edge of monolayer MoS₂": [{"eV": 0.75, "spin": "both", "filling": 1.0, "largest_shares": {"H199": 0.57, "Hf52": 0.1}}]}}, "ends_in_r²SCAN": {"start": [{"atom": "H199", "bonds_angstrom": {"H200": 0.76, "Hf52": 2.226}, "bond_angles_degrees": [82.6]}, {"atom": "H200", "bonds_angstrom": {"H199": 0.76}}, {"atom": "Hf88", "bonds_angstrom": {"O176": 2.043, "O120": 2.072, "O180": 2.091, "O110": 2.111, "O100": 2.119, "O104": 2.244}}, {"atom": "Hf52", "bonds_angstrom": {"O95": 2.018, "O108": 2.074, "O174": 2.085, "O143": 2.106, "O168": 2.126, "H199": 2.226, "O186": 2.397}}, {"atom": "Hf71", "bonds_angstrom": {"O179": 2.023, "O151": 2.028, "O150": 2.058, "O185": 2.07, "O186": 2.111, "O107": 2.772}}], "end": [{"atom": "H199", "bonds_angstrom": {"Hf52": 1.819}}, {"atom": "H200", "bonds_angstrom": {"Hf88": 1.964, "Hf71": 1.991}, "bond_angles_degrees": [143.1]}, {"atom": "Hf88", "bonds_angstrom": {"H200": 1.964, "O176": 2.044, "O110": 2.11, "O120": 2.125, "O100": 2.133, "O180": 2.237, "O104": 2.278}}, {"atom": "Hf52", "bonds_angstrom": {"H199": 1.819, "O95": 2.045, "O108": 2.075, "O168": 2.165, "O174": 2.192, "O186": 2.364, "O143": 2.38}}, {"atom": "Hf71", "bonds_angstrom": {"H200": 1.991, "O179": 2.053, "O151": 2.083, "O185": 2.088, "O186": 2.096, "O150": 2.24, "O107": 2.506}}]}, "near_atoms_in_r²SCAN_angstrom": {"start": {"H200": [-0.48, -1.13, -0.76], "H199": [-0.86, -1.31, -0.12], "Hf88": [2.4, 0.36, -0.68], "O110": [1.21, -1.11, -1.63], "Hf71": [-0.14, 0.59, 2.49], "O186": [-1.87, 0.16, 1.37], "Hf52": [-2.37, 0.09, -0.98], "O104": [1.95, -1.23, 0.84], "O168": [-1.03, 1.5, -1.85], "O107": [-1.04, 2.67, 0.9], "O100": [1.68, 2.31, -1.09], "O179": [1.2, 1.97, 1.87], "O185": [-0.01, -1.4, 3.07], "Hf58": [-0.2, 3.15, -0.92], "O130": [-0.29, -3.26, 0.97], "O95": [-1.86, -0.73, -2.75], "O108": [-3.16, -1.6, -0.07], "Hf93": [2.28, -2.72, -0.72], "O176": [3.57, 0.82, 0.93], "O174": [-3.44, 1.7, -0.19], "O120": [2.79, 0.61, -2.7], "O151": [-1.35, 1.99, 3.31], "O180": [3.77, -1.15, -1.15], "Hf77": [-1.16, 0.89, -3.88], "O129": [-1.66, -3.67, -1.81], "O150": [0.46, 0.68, 4.46], "O143": [-4.11, 0.37, -2.13], "Hf67": [-5.43, 0.9, -0.48], "O113": [5.32, 1.54, -0.89]}, "top, those over 0.1 Å from the start": {"H200": [0.0, 0.0, 0.0], "H199": [-0.53, -0.68, -0.39], "Hf88": [2.24, 0.36, -0.63], "Hf71": [-0.16, 0.68, 2.32], "O186": [-1.99, 0.24, 1.39], "O104": [2.09, -1.35, 0.85], "O168": [-1.05, 1.58, -1.96], "O179": [1.26, 2.11, 2.02], "O185": [0.0, -1.3, 2.95], "O130": [-0.23, -3.19, 0.88]}, "end, those over 0.1 Å from the start": {"H200": [0.57, 0.66, 0.41], "H199": [-0.7, -0.85, -0.4], "Hf88": [2.2, 0.37, -0.64], "Hf71": [-0.15, 0.69, 2.27], "O186": [-2.0, 0.26, 1.41], "Hf52": [-2.18, 0.06, -0.94], "O104": [2.09, -1.36, 0.84], "O168": [-1.03, 1.59, -1.96], "O179": [1.26, 2.19, 2.15], "O185": [0.01, -1.28, 2.94], "O108": [-3.22, -1.53, -0.11], "O176": [3.46, 0.89, 0.89], "O143": [-4.14, 0.42, -2.24], "Hf67": [-5.34, 0.88, -0.54], "O113": [5.41, 1.53, -0.82]}}, "run_times": ["r²SCAN relaxation in our DFT code (198 atoms): 98 s on 16 vCPUs (AMD EPYC).", "r²SCAN single point with a search for lower states in our DFT code, 5 runs (197 to 199 atoms): 454 to 2,171 s each on 16 vCPUs (AMD EPYC).", "sketches of the reaction's routes from a model of springs: 3 s on 2 vCPUs (AMD EPYC).", "searches for saddles and their ends with a learned potential, and not DFT (199 atoms): 33 s on one shared H100.", "r²SCAN single point in our DFT code, 2 runs (199 atoms): 105 to 166 s each on 16 vCPUs (Intel Xeon).", "r²SCAN relaxation of a reaction's end in our DFT code, 5 runs (197 to 199 atoms): 314 to 669 s each on 16 vCPUs (AMD EPYC, Intel Xeon, Intel Xeon 6975P-C).", "r²SCAN elastic band in our DFT code (199 atoms): 4,920 s on 16 vCPUs (Intel Xeon).", "HSE06 single point with a search for lower states in our DFT code, 5 runs (197 to 199 atoms): 1,197 to 7,709 s each on 32 vCPUs (AMD EPYC, Intel Xeon).", "HISS single point with a search for lower states in our DFT code (199 atoms): 357 s on one H100.", "HISS single point with a search for lower states in our DFT code, 4 runs (197 to 199 atoms): 1,813 to 9,414 s each on 32 vCPUs (AMD EPYC, Intel Xeon).", "RPBE single point with a search for lower states in our DFT code, 5 runs (197 to 199 atoms): 147 to 2,202 s each on 16 vCPUs (AMD EPYC, Intel Xeon).", "r²SCAN displacements of hydrogen in our DFT code, 3 runs (199 atoms): 650 to 1,162 s each on 16 vCPUs (Intel Xeon)."]}